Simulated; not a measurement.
{"formula": "Pb4As2S6ICl", "space_group": "Pmn2_1", "property": "orbital make-up of the electronic states", "method": {"name": "r²SCAN+rVV10, with Löwdin's projections of the states", "program": "our DFT code", "known_error": "In our tests on 61 crystals, our DFT code and VASP agreed within 0.05 eV on a centre and 1 point on a share nine times in ten, but another choice of orbitals often changes a share by 10 to 60% of itself, and typically moves a centre by 0.1 eV, or by 0.3 for an early metal's d and 0.7 for a metal's p."}, "notes": ["Our DFT code projects the states on free atoms' orbitals, made orthogonal by Löwdin's method, and our own script averages over energy, so counts and shares are approximate.", "A shell's centre is the mean energy of the middle 80% of its filled states, over all its element's atoms, and its marks are the means around their 10% and 90% points. Its count includes its share of the bonds, so a formally empty shell has one too.", "Energies are from the valence-band top, and states are counted down to −17 eV. A shell may have gaps between its marks, so its centre is a mean and needn't be a level. Weight in a distant band can pull a mark far out, and the centre too.", "The shares of the highest filled and the lowest empty state are means over any states that are degenerate with them. Those within 0.3 eV can differ, since a flatter band nearby can outweigh that state.", "The rest of the states lies in shells that aren't named, such as most elements' outer s, or in no orbital, as between the atoms.", "These states are calculated without spin–orbit coupling, which would split I 5p and Pb 6p.", "The remaining notes are on the crystal's structure and ground state.", "Without spin–orbit coupling, the gap in r²SCAN+rVV10 of a halide of Tl or Pb is typically about 10% too narrow.", "With spin–orbit coupling a gap in r²SCAN+rVV10 is usually too narrow, so it needn't be nearer the real one than the gap without."], "caution": "The crystal's structure or ground state is in some doubt; see the notes after the results.", "values": {"filled_shells": {"Pb 6s": {"electrons_per_atom": 1.9, "centre_eV": -6.89, "lower_mark_eV": -9.2, "upper_mark_eV": -1.6}, "Pb 6p": {"electrons_per_atom": 1.5, "centre_eV": null, "lower_mark_eV": null, "upper_mark_eV": -1.1}, "As 4s": {"electrons_per_atom": 1.7, "centre_eV": -10.53, "lower_mark_eV": -14.7, "upper_mark_eV": -2.9}, "As 4p": {"electrons_per_atom": 2.8, "centre_eV": null, "lower_mark_eV": null, "upper_mark_eV": -1.2}, "S 3p": {"electrons_per_atom": 4.5, "centre_eV": -2.3, "lower_mark_eV": null, "upper_mark_eV": -0.6}, "I 5p": {"electrons_per_atom": 5.3, "centre_eV": -1.79, "lower_mark_eV": -3.8, "upper_mark_eV": -0.7}, "Cl 3p": {"electrons_per_atom": 5.5, "centre_eV": -2.49, "lower_mark_eV": -3.8, "upper_mark_eV": -1.4}}, "shares_within_0.3_eV_of_the_valence_band_top_percent": {"S 3p": 63, "Pb 6s": 10, "As 4p": 8, "I 5p": 7, "Pb 6p": 6, "As 4s": 5, "Cl 3p": 1, "the rest": 2}, "shares_within_0.3_eV_of_the_conduction_band_bottom_percent": {"Pb 6p": 46, "S 3p": 20, "As 4p": 14, "As 4s": 6, "I 5p": 1, "Pb 6s": 1, "Cl 3p": 1, "the rest": 12}, "shares_of_the_highest_filled_state_percent": {"S 3p": 67, "Pb 6s": 10, "As 4p": 7, "Pb 6p": 6, "As 4s": 5, "I 5p": 3, "Cl 3p": 1, "the rest": 2}, "shares_of_the_lowest_empty_state_percent": {"Pb 6p": 32, "S 3p": 28, "As 4p": 17, "As 4s": 14, "Pb 6s": 1, "the rest": 8}}, "structure": {"cell": {"a": 6.664, "b": 11.548, "c": 9.459}, "sites": [["Pb", "2a", 0, 0.0711, 0], ["Pb", "2a", 0, 0.1241, 0.4826], ["Pb", "2a", 0, 0.5853, 0.0571], ["Pb", "2a", 0, 0.6253, 0.5944], ["As", "2a", 0, 0.3284, 0.8222], ["As", "2a", 0, 0.8296, 0.2517], ["S", "2a", 0, 0.3481, 0.5859], ["S", "2a", 0, 0.8491, 0.487], ["S", "4b", 0.2483, 0.9561, 0.2026], ["S", "4b", 0.2506, 0.4537, 0.8682], ["I", "2a", 0, 0.2942, 0.1906], ["Cl", "2a", 0, 0.7911, 0.8983]], "relaxed_in": "r²SCAN+rVV10", "starting_structure": "a calculated one from the Materials Project"}, "ground_state": {"method": "r²SCAN+rVV10", "program": "our DFT code", "energy_above_hull_meV_per_atom": 1, "magnetic_order": "none"}, "notes_on_the_results": {"notes": ["Part of Pb 6p lies far down, among the s bands, which pull its lower mark down to −12.6 eV, and can pull its centre too, which comes out at −3.80 eV, so neither is given as a value.", "Part of As 4p lies far down, among the s bands, which pull its lower mark down to −12.4 eV, and can pull its centre too, which comes out at −4.61 eV, so neither is given as a value.", "Part of S 3p lies far down, among the s bands, which pull its lower mark down to −6.0 eV, so that isn't given as a value.", "The remaining notes are on the crystal's structure and ground state.", "The ground state's band edges weren't searched for again with spin–orbit coupling, so its gap with that may be too wide."]}, "run_times": {"this_property": ["Our DFT code, r²SCAN+rVV10 single point with density of states (28 atoms, 36 k-points, 270-point k-mesh for the density of states): 2.9 min on 16 vCPUs (AMD EPYC)."]}}